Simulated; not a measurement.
{"title": "Mg dissolved in ZrC", "series": ["Guests in ZrC, between the sites", "Guests in ZrC, on the Zr site", "Mg in conducting carbides, between the sites", "Mg in conducting carbides, on a metal's site"], "method": "Plane-wave PAW DFT in our DFT code, in a neutral periodic cell of the ideal crystal, of fixed size, at 0 K, with no zero-point energy or spin–orbit coupling. The learned potential PET-OMat-S 1.0 proposed starting structures, and gives none of the values. r²SCAN relaxed them with quicker settings: a 2×2×2 k-mesh, a smearing of 0.2 eV, coarser grids, larger cores for a host's late metals, and plane waves that fade out around 390 eV. r²SCAN's energies are single points at those structures, on a 5×5×5 mesh (interpolated from a coarser one) with that cutoff at 390 eV and a search for lower electronic and magnetic states, and are extrapolated from a smearing of 0.1 eV to none. PBEsol, RPBE and optB86b-vdW gave single points on the coarse mesh, with spin only where r²SCAN has moments and with those structures stretched to each one's own lattice, and take r²SCAN's correction for the mesh.", "definitions": "A solution energy is that of putting one guest atom in the crystal, and is positive where that costs energy. The guest comes from hexagonal close-packed Mg. A removed host atom goes to a reservoir at either of two limits. Each is where the host meets that pure element (hexagonal close-packed Zr; diamond) or, if that comes first, where the other element's vacancies cost nothing. Each method has its own limits, which are named as in r²SCAN. These are outer bounds, which ignore antisites, the host's other compounds and any that the guest would form. A relaxation volume is by how much the defect would swell a free crystal, from the cell's pressure. The strain energy is roughly what that swelling would take off the solution energy, and hasn't been taken off. A route's highest saddle includes the making of any vacancy, and so is its activation energy in equilibrium, along its easiest direction. Routes and sites that aren't listed aren't compared, and may be lower.", "known_errors": "These solution energies haven't been checked against measurements. Interstitials' barriers in compounds haven't been checked against measurements. In compounds, activation energies were on average 51% off the measured ones, and 9 of 10 were too high. That misses our mark for the values. In tests, a final mesh 1.6 times as dense moved 9 solution energies by 0.03 eV on average (0.9% of their size, and 0.06 eV at most). Cells of twice the size moved 15 solution energies by 0.05 eV on average (1.4% of their size, and 0.19 eV at most). VASP in our DFT code's place moved 9 solution energies by 0.01 eV on average (0.3% of their size, and 0.03 eV at most).", "doubts": ["Some of these results are doubtful; see the notes after them."], "host": {"name": "ZrC", "structure": "rock salt", "space_group": "Fm-3m (225)", "r²SCAN lattice constants, Å": [4.712, 4.712, 4.712], "r²SCAN bulk modulus, GPa": 230, "supercell": "128 sites, at least 13.33 Å from their images", "formation energy, eV per atom": {"r²SCAN": -1.06, "PBEsol": -0.93, "RPBE": -0.92, "optB86b-vdW": -0.99}, "r²SCAN mean Bader charges, e": {"Zr": 2.0, "C": -2.0}, "r²SCAN chemical potentials, in eV from the pure elements'": {"Zr-rich (where C vacancies cost nothing)": {"Zr": -0.98, "C": -1.14}, "C-rich": {"Zr": -2.13, "C": 0.0}}}, "sites": {"on the Zr site": {"solution energy, eV": {"against pure Zr": {"r²SCAN": 4.63, "PBEsol": 4.69, "RPBE": 4.4, "optB86b-vdW": 4.53}, "Zr-rich (where C vacancies cost nothing)": {"r²SCAN": 3.64, "PBEsol": 3.79, "RPBE": 3.43, "optB86b-vdW": 3.74}, "C-rich": {"r²SCAN": 2.5, "PBEsol": 2.82, "RPBE": 2.56, "optB86b-vdW": 2.55}}, "agreement": "r²SCAN, PBEsol, RPBE and optB86b-vdW put its value against pure Zr from 4.40 to 4.69 eV, a spread of 6% of r²SCAN's value.", "in r²SCAN": {"guest's nearest atoms' distances, Å": {"C": [2.41, 2.41, 2.41, 2.41, 2.41, 2.41]}, "guest's Bader charge, e": 1.7, "guest's Bader volume, Å³": 5.1, "guest's moment, μB": 0.0, "relaxation volume, Å³": -0.7, "those distances in the perfect crystal, Å": {"C": [2.36, 2.36, 2.36, 2.36, 2.36, 2.36]}, "guest's distance from the site, Å": 0.0, "largest move of a host atom, Å": 0.06, "strain energy of the fixed cell, eV": 0.0, "atoms around the guest (x y z from it, Å)": "C -2.41 0.00 0.00; C 0.00 0.00 2.41; C 0.00 0.00 -2.41; C 0.00 -2.41 0.00; C 0.00 2.41 0.00; C 2.41 0.00 0.00; Zr -2.34 -2.34 0.00; Zr 0.00 2.34 -2.34; Zr -2.34 0.00 2.34; Zr 0.00 2.34 2.34; Zr -2.34 0.00 -2.34; Zr 2.34 0.00 2.34; Zr 0.00 -2.34 -2.34; Zr -2.34 2.34 0.00; Zr 2.34 0.00 -2.34; Zr 2.34 -2.34 0.00; Zr 0.00 -2.34 2.34; Zr 2.34 2.34 0.00"}}, "added, as an interstitial": {"solution energy, eV": {"r²SCAN": 6.72, "PBEsol": 7.01, "RPBE": 6.88, "optB86b-vdW": 6.85}, "agreement": "r²SCAN, PBEsol, RPBE and optB86b-vdW put it from 6.72 to 7.01 eV, a spread of 4% of r²SCAN's value.", "in r²SCAN": {"form": "The guest lies off the sites, 2.03 Å from the nearest.", "guest's nearest atoms' distances, Å": {"C": [2.08, 2.08, 2.08, 2.09], "Zr": [2.36, 2.36, 2.36, 2.36]}, "guest's Bader charge, e": 1.54, "guest's Bader volume, Å³": 4.1, "guest's moment, μB": 0.0, "relaxation volume, Å³": 17.7, "atoms around the guest (x y z from it, Å)": "C -1.21 1.20 1.20; C 1.20 1.20 -1.21; C 1.20 -1.21 1.20; C -1.21 -1.21 -1.21; Zr 1.36 1.36 1.36; Zr -1.37 1.35 -1.37; Zr -1.37 -1.37 1.35; Zr 1.35 -1.37 -1.37", "strain energy of the fixed cell, eV": 0.13}}}, "compared": {"Zr-rich (where C vacancies cost nothing)": {"lowest of these sites": {"r²SCAN": "Zr site", "PBEsol": "Zr site", "RPBE": "Zr site", "optB86b-vdW": "Zr site"}, "each route's highest saddle over the guest on its lowest site, eV": {"as an interstitial": {"r²SCAN": 4.61, "PBEsol": 4.69, "RPBE": 4.85, "optB86b-vdW": 4.6}, "by Zr vacancies": {"r²SCAN": 9.37, "PBEsol": 9.42, "RPBE": 8.44, "optB86b-vdW": 9.64}}, "lowest of these routes": {"r²SCAN": "as an interstitial", "PBEsol": "as an interstitial", "RPBE": "as an interstitial", "optB86b-vdW": "as an interstitial"}}, "C-rich": {"lowest of these sites": {"r²SCAN": "Zr site", "PBEsol": "Zr site", "RPBE": "Zr site", "optB86b-vdW": "Zr site"}, "each route's highest saddle over the guest on its lowest site, eV": {"as an interstitial": {"r²SCAN": 5.76, "PBEsol": 5.66, "RPBE": 5.72, "optB86b-vdW": 5.79}, "by Zr vacancies": {"r²SCAN": 8.22, "PBEsol": 8.45, "RPBE": 7.56, "optB86b-vdW": 8.46}}, "lowest of these routes": {"r²SCAN": "as an interstitial", "PBEsol": "as an interstitial", "RPBE": "as an interstitial", "optB86b-vdW": "as an interstitial"}}}, "notes_on_the_results": {"doubts": ["The route by Zr vacancies has doubts, which its own record lists."]}, "run_times": ["r²SCAN relaxation of the perfect supercell, in our DFT code (128 atoms): 56 s on 16 vCPUs (AMD EPYC).", "r²SCAN single points at the full cutoff, on the fine mesh with a search for lower electronic states, and on the coarse mesh, in our DFT code (128 atoms): 667 s on 16 vCPUs (AMD EPYC).", "single points in PBEsol, RPBE, optB86b-vdW, in our DFT code (128 atoms): 83 s on 8 vCPUs (AMD EPYC).", "relaxations of a reference crystal or molecule in each functional, in our DFT code, 8 runs (2 to 8 atoms): 4 to 13 s each on 8 vCPUs (AMD EPYC).", "a search for single sites' forms with the learned potential PET-OMat-S 1.0, which only proposes structures (128 atoms): 66 s on 4 vCPUs (Intel Xeon).", "r²SCAN relaxations of one site, in our DFT code (128 atoms): 63 s on 8 vCPUs (AMD EPYC 9755).", "r²SCAN single points at the full cutoff, on the fine mesh with a search for lower electronic states, and on the coarse mesh, in our DFT code, 3 runs (128 to 129 atoms): 27 to 29 s each on one H100.", "single points in PBEsol, RPBE, optB86b-vdW, in our DFT code, 2 runs (128 to 129 atoms): 11 to 18 s each on one H100.", "a search for forms and paths with the learned potential PET-OMat-S 1.0, which only proposes structures (129 atoms): 642 s on 8 vCPUs (AMD EPYC).", "a stretch of the search for the lowest path, which is many r²SCAN relaxations and elastic bands, in our DFT code (129 atoms): 50 s on one H100."]}